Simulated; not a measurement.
{"formula": "ZnTe", "space_group": "P6_3mc", "property": "band gap", "method": {"name": "HSE06, without phonons or spin–orbit coupling, but for the values that name the coupling", "program": "dft", "known_error": "In our tests on 150 semiconductors to which it gave 1 to 4 eV, HSE06 missed the measured gap by 0.3 eV on average, and was up to about 1 eV too narrow in ionic ones."}, "notes": ["The change that spin–orbit coupling makes to the gap is from HSE06 made self-consistent with it.", "In our tests on 16 gaps under 4 eV, HSE06 with the coupling was 0.2 eV narrower than measured on average, and it can be 1 eV narrower in an ionic crystal.", "The remaining notes are on the crystal's structure and ground state.", "A crystal with this formula and space group has been made, but this one began from another, predicted structure, and needn't have the same arrangement of atoms."], "structure": {"cell": {"a": 4.297, "c": 28.127}, "sites": [["Zn", "2a", 0, 0, 0], ["Zn", "2b", "1/3", "2/3", 0.1248], ["Zn", "2b", "1/3", "2/3", 0.3752], ["Zn", "2b", "1/3", "2/3", 0.7499], ["Te", "2a", 0, 0, 0.0936], ["Te", "2b", "1/3", "2/3", 0.2184], ["Te", "2b", "1/3", "2/3", 0.4687], ["Te", "2b", "1/3", "2/3", 0.8438]], "relaxed_in": "r²SCAN+rVV10", "starting_structure": "a guess, made by putting other elements into another crystal's structure, and relaxing or resizing it with learned potentials"}, "values": {"band_gap_eV": 2.33, "gap_type": "direct", "valence_top_at": "Γ", "conduction_bottom_at": "Γ", "least_direct_gap_eV": 2.33, "band_gap_with_spin_orbit_eV": 2.02, "least_direct_gap_with_spin_orbit_eV": 2.02}, "measured": ["Measured on ZnTe (F-43m): band gap 2.2 eV (approximate).", "Measured on ZnTe (F-43m): band gap 2.39 eV (2 K).", "Measured on ZnTe (F-43m): band gap 2.26 eV (298 K).", "Measured on ZnTe (F-43m): band gap 2.26 eV (bulk).", "Measured on ZnTe (cubic, F-43m): band gap 2.2 eV (298 K).", "Measured on ZnTe (F-43m): band gap 2.28 eV (298 K)."], "ground_state": {"method": "r²SCAN+rVV10", "program": "dft", "energy_above_hull_meV_per_atom": 0, "band_gap_eV": 1.85, "band_gap_with_spin_orbit_eV": 1.58, "magnetic_order": "none"}, "run_times": {"this_property": ["HSE06 single point with band energies (16 atoms, 27 k-points, bands at 2 k-points): 58 s on 16 vCPUs (AMD EPYC).", "HSE06 single point (16 atoms, 16 k-points): 23 s on 16 vCPUs (AMD EPYC).", "HSE06+SOC single point (16 atoms, 16 k-points): 92 s on 32 vCPUs (AMD EPYC).", "Together these used 71 vCPU-minutes."]}}